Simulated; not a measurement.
{"formula": "K3Tl3ZrO8", "space_group": "R-3m", "property": "refractive index and optical absorption", "method": {"name": "r²SCAN by independent particles, moved to HSE06's gap, without excitons, local fields, phonons or spin–orbit coupling", "program": "dft", "known_error": "In our tests on 54 crystals with direct gaps over 1.2 eV, it missed the refractive index measured below the gap by 3% on average, while Abbe numbers were about a quarter too high, and absorption near the edge was often only half the measured."}, "notes": ["If p, d or f levels of Tl form a band edge, spin–orbit coupling mixes them, which can brighten a weak or forbidden transition, though not one that parity forbids.", "The onsets share the error of HSE06's gap. In our tests on 150 semiconductors to which it gave 1 to 4 eV, HSE06 missed the measured gap by 0.3 eV on average, and was up to about 1 eV too narrow in ionic ones.", "The remaining notes are on the crystal's structure and ground state.", "The gap in r²SCAN is typically 20 to 30% too narrow, by our tests."], "structure": {"cell": {"a": 6.751, "c": 18.828}, "sites": [["K", "9d", 0.5, 0, 0.5], ["Tl", "9e", 0.5, 0, 0], ["Zr", "3a", 0, 0, 0], ["O", "6c", 0, 0, 0.2717], ["O", "18h", 0.1533, 0.8467, 0.0612]], "relaxed_in": "r²SCAN", "starting_structure": "a calculated one from the Alexandria database"}, "values": {"refractive_index_at_long_wavelengths": 2.03, "electronic_permittivity": 4.13, "refractive_index_at_589_nm": 2.13, "refractive_index_at_589_nm_by_polarisation": {"across c": 2.21, "along c": 1.96}, "birefringence_at_long_wavelengths": 0.199, "birefringence_at_589_nm": 0.251, "abbe_number": null, "onset_of_direct_absorption_at_1_per_μm_eV": 2.85, "onset_above_band_gap_eV": 0.66, "onset_of_direct_absorption_at_10_per_μm_eV": 3.42, "direct_absorption_at_589_nm_per_μm": 0, "efficiency_of_an_ideal_solar_cell_0.5_μm_thick_by_direct_absorption_percent": 5.8}, "ground_state": {"method": "r²SCAN", "program": "dft", "energy_above_hull_meV_per_atom": 60, "magnetic_order": "none"}, "notes_on_the_results": {"notes": ["Every transition is moved up by 0.83 eV, which makes the least direct gap 2.31 eV, as in HSE06. The band gap in HSE06 is 2.19 eV, and without phonons nothing is absorbed between the two.", "The transition across r²SCAN's least direct gap, at Γ, is forbidden or nearly so: its Kane energy 2|p|²/m is under 0.01 eV. The first transition at that point whose mean Kane energy is 1 eV or more lies 0.54 eV higher.", "Direct absorption that is under 1 per μm, but can still matter in a thick piece, begins at the least direct gap of 2.31 eV.", "The polarisations' onsets lie close together: their spread, from where one reaches 1 per μm to where all do, is 0.07 eV.", "Up to 9 eV, the mean ε₂, smoothed by 0.1 eV, has peaks of 3.9 at 4.8 eV, 4.1 at 6.4 eV and 3.8 at 7.4 eV.", "The mean index rises by 0.1083 from 656 to 486 nm, for an Abbe number of 10.5, which doesn't count, since the crystal absorbs at or near those wavelengths.", "Sunlight (AM1.5G) offers 10.8 mA/cm² above the band gap of 2.19 eV, of which a film 500 nm thick on a mirror, with no reflection at its front, absorbs 3.4 by direct transitions. With only the radiative loss of a perfect absorber with that gap, a film's efficiency would be 5.8%."]}, "run_times": {"this_property": ["HSE06 single point (15 atoms, 4×4×4 k-mesh): 22 s on 16 vCPUs (Intel Xeon).", "r²SCAN single point with independent-particle optics (15 atoms, 4×4×4 k-mesh, 119 bands, k·p interpolation between the k-points): 38 s on 4 vCPUs (Intel Xeon).", "r²SCAN single point with independent-particle optics (15 atoms, 4×4×4 k-mesh, 1 k-point for the optics, 26 empty bands): 14 s on 4 vCPUs (Intel Xeon).", "Together these used 9.3 vCPU-minutes."]}}